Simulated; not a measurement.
{"series": "The ions of M(CO)(PH3), in the gas", "what_changes": "the central atom, M", "about": "These values are gathered from the members' own records, and the series may have further members that aren't given here. A pair of members is compared in the methods that have both. The methods disagree on it if two put it in opposite orders, each by more than any stated margin, and it's otherwise too close to tell if one is within that margin. Signs are counted likewise. A percentage is null where the mean size is within the margin. Agreement between methods doesn't show that they're right.", "quantities": [{"quantity": "the vertical ionisation energy, in eV", "methods_and_checks": ["Single points in PySCF, in a triple-zeta basis with diffuse functions (quadruple zeta for CCSD(T)), on ωB97X-D3(BJ) structures, with a shared spin–orbit shift and, unless the value is vertical, zero-point energy. A member may never have been made. The check that follows covers only the members that are marked as within it. On 24 measured vertical ionisation energies of transition metals' compounds (d⁰ and d¹⁰ halides and oxides, metallocenes and two carbonyls), ωB97M-V is off by a mean of 0.22 eV (2.3%), which passes the limit of 5% that was set beforehand, as do its trends."]}, {"quantity": "the adiabatic ionisation energy, in eV", "methods_and_checks": ["Single points in PySCF, in a triple-zeta basis with diffuse functions (quadruple zeta for CCSD(T)), on ωB97X-D3(BJ) structures, with a shared spin–orbit shift and, unless the value is vertical, zero-point energy. A member may never have been made. Each ion has the lowest form that any start reached. Other isomers weren't searched for, and may lie lower. The check that follows covers only the members that are marked as within it. On 23 measured adiabatic ionisation energies of transition metals' compounds (small oxides, carbonyls, Cp compounds and three monofluorides), ωB97M-V is off by a mean of 0.22 eV (2.9%), which passes the limit of 5% that was set beforehand, as do its trends."], "agreement": {"margin": 0.05, "all methods": {"on_each_pair's_order": {"agree": 12, "disagree": 3}}, "PBE0-D3(BJ) against ωB97M-V": {"on_each_pair's_order": {"agree": 14, "disagree": 0, "too_close_to_tell": 1}, "mean_difference": 0.112, "mean_absolute_difference_as_percent_of_the_mean_size": 2.5}, "r²SCAN-D4 against ωB97M-V": {"on_each_pair's_order": {"agree": 13, "disagree": 2}, "mean_difference": 0.285, "mean_absolute_difference_as_percent_of_the_mean_size": 5.2}, "B2GP-PLYP-D3(BJ) against ωB97M-V": {"on_each_pair's_order": {"agree": 12, "disagree": 3}, "mean_difference": 0.41, "mean_absolute_difference_as_percent_of_the_mean_size": 6.7}, "CCSD(T) against ωB97M-V": {"on_each_pair's_order": {"agree": 13, "disagree": 2}, "mean_difference": 0.162, "mean_absolute_difference_as_percent_of_the_mean_size": 3.1}}}, {"quantity": "the adiabatic electron affinity, in eV"}, {"quantity": "the peak of the total cross section for ionisation by electrons, in Å²", "methods_and_checks": ["The binary-encounter-Bethe (BEB) model, on PySCF's Hartree–Fock orbitals with its threshold moved to DFT's ionisation energy, or on G₀W₀'s levels from ωB97X-D3(BJ). Both have core potentials beyond Ne. On 1 measured peak cross section of a transition metal's compound, BEB on Hartree–Fock's levels is off by 0.30 Å² (2.0%), but that is too few to judge."], "agreement": {"BEB on G₀W₀'s levels against BEB on Hartree–Fock's levels": {"on_each_pair's_order": {"agree": 14, "disagree": 0, "too_close_to_tell": 1}, "mean_difference": 2.7, "mean_absolute_difference_as_percent_of_the_mean_size": 20.2}}}, {"quantity": "the mean static electronic polarisability, in Å³", "methods_and_checks": ["ωB97M-V without its VV10 term, in PySCF, with all electrons in x2c-TZVPPall and diffuse functions. The polarisability is the electronic part alone, from the dipole in small static fields. The check that follows covers only the members that are marked as within it. On 16 measured polarisabilities (of hydrides, halides, three metallocenes and OsO4), ωB97M-V is off by a mean of 0.31 Å³ (3.6%), which passes the limit of 6% that was set beforehand, as do its trends."]}]}